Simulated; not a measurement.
{"formula": "CdAl4As4Se", "space_group": "R3m", "property": "point defect", "of": {"defect": "Cd vacancy"}, "method": {"name": "HSE06 supercell at one k-point, with the atoms held where r²SCAN left them after a search in PBEsol, and corrected for its size", "program": "VASP 6.6.1, with our DFT code for the band gap and the permittivities, and pydefect 0.10.1 for the correction", "known_error": "This sort of defect wasn't checked systematically, but donors' levels deeper than 0.1 eV were 0.3 eV from measured ones on average, and anion vacancies' 0.5 eV; it binds localised holes less deeply than our study in r²SCAN, by up to 2 eV in the widest gaps."}, "notes": ["Charges from +2 to −2 were calculated, in a supercell of 70 atoms whose images lie 10.7 Å apart. There, at one mean-value k-point, away from Γ, VASP relaxed 22 defect structures with PBEsol, and then, with r²SCAN, the best at each charge that the defect held. A relaxation stops, often at its first step in the second functional, once it is predicted to gain under 4 meV more in the first or 8 meV in the second, and that gain is counted. One that runs out of steps may have up to 50 meV left. The size correction (after Kumagai and Oba) uses a static permittivity of 10.2 to 10.5 by axis.", "At a charge of 0 or above, the vacancy's holes can bond the anions around it in many ways. So further starting structures brought those anions together, or moved one towards the empty site. The most promising new structures, if any, were also relaxed in r²SCAN, and count where it finds them clearly lower. A still lower one isn't ruled out.", "The remaining notes are on the crystal's structure and ground state.", "The gap in r²SCAN is typically 20 to 30% too narrow, by our tests."], "caution": "Some of these results are doubtful; see the notes after them.", "values": {"host_band_gap_eV": 2.24, "stable_charges": [0, -1, -2], "further_charges_may_be_stable": true, "transition_levels": [{"charges": "0/-1", "above_valence_band_eV": null, "below_conduction_band_eV": null}, {"charges": "-1/-2", "above_valence_band_eV": 1.01, "below_conduction_band_eV": 1.23}]}, "structure": {"cell": {"a": 4.05, "c": 50.354}, "sites": [["Cd", "3a", 0, 0, 0], ["Al", "3a", 0, 0, 0.1964], ["Al", "3a", 0, 0, 0.4], ["Al", "3a", 0, 0, 0.5944], ["Al", "3a", 0, 0, 0.7982], ["As", "3a", 0, 0, 0.0512], ["As", "3a", 0, 0, 0.2455], ["As", "3a", 0, 0, 0.4491], ["As", "3a", 0, 0, 0.8473], ["Se", "3a", 0, 0, 0.642]], "relaxed_in": "r²SCAN", "starting_structure": "a calculated one, made by putting other elements into a structure from the Materials Project or the Crystallography Open Database and relaxing it with the learned potential PET-OMat"}, "ground_state": {"method": "r²SCAN", "program": "our DFT code", "energy_above_hull_meV_per_atom": 11, "magnetic_order": "none"}, "notes_on_the_results": {"notes": ["VASP then ran HSE06 on five of the defect's structures and on the perfect cell, with the atoms held. Those are the states that were stable in r²SCAN or might become so, and the hybrid hasn't tested any other charge. The valence-band top is the perfect cell's highest level, moved by r²SCAN's step from its k-point to the true top, and the gap of 2.2 eV is HSE06's by our DFT code.", "As the Fermi level rises through the gap, the defect's charge goes from 0 to −1, then −2. (0/−1) isn't settled: at a charge of 0, a further hole may well be held like the one before it, but this method can't show by how much. (−1/−2) lies 1.01 eV above the valence-band top and 1.23 eV below the conduction-band bottom. It isn't known whether the defect can turn positive.", "Counting from the valence-band top, the study from r²SCAN's energies, in the same gap, has (0/−1) not settled; (−1/−2) at 1.08 eV. That study's energy at a charge of −1 isn't plain r²SCAN's, whose self-interaction tends to spread a carrier. The trapped hole's energy is taken from its orbital, as calculated in the same structure without that carrier.", "At a charge of −2, its nearest As (at first 2.58 Å away) moves about 0.25 Å inwards, and its 3 nearest Se (at first 2.65 Å away) move about 0.25 Å inwards. At a charge of −1, with one unpaired electron and 73% of the atoms' spin on one As, its nearest As (at first 2.58 Å away) moves about 0.2 Å outwards, and its 3 nearest Se (at first 2.65 Å away) move about 0.3 Å inwards.", "With self-interaction taken out, the study in r²SCAN traps a hole 1.08 eV from the valence-band top, at a charge of −1. Methods can differ by half an eV or more on such a carrier, even on one structure.", "These further numbers aren't settled. By HSE06's own states, at +1, 0, −1 and −2, (0/−1) lies 0.15 eV inside the valence band.", "The study in r²SCAN has these doubts, which the hybrid hasn't tested. With the Fermi level at the valence-band top, Al on Cd's site and a distant vacancy of Al together cost 0.5 eV less, so there this vacancy may turn into such a pair."]}, "run_times": {"this_property": ["Our DFT code, r²SCAN single point (10 atoms, 49 k-points): 10 s on 4 vCPUs (AMD EPYC).", "Our DFT code, HSE06 single point with band energies (10 atoms, 49 k-points, bands at 1 k-point): 46 s on 16 vCPUs (AMD EPYC).", "Our DFT code, r²SCAN single point with band energies (10 atoms, 100 k-points, bands at 4 k-points): 12 s on 4 vCPUs (AMD EPYC).", "Our DFT code, r²SCAN DFPT Γ-point phonons, permittivity and Born charges with their ground state (10 atoms, 100 k-points, 675-point k-mesh for the density and further k-points of its own for the field's response): 54 s on 16 vCPUs (AMD EPYC).", "pydefect, finite-size charge corrections, 26 runs: 2 to 5 s each on 4 vCPUs, summing to 66 s.", "Its runs, timed or not, include those on the perfect crystal, and the semilocal search for the defect's structures."]}}